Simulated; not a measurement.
{"formula": "Ba3Mn2WO9", "space_group": "P-3m1", "property": "relaxed structure and formation energy", "method": {"name": "r²SCAN+U (U = 1.7 eV on Mn and 3 eV on W)", "program": "dft", "known_error": "On oxides and halides with a U in our tests, it missed measured formation enthalpies by 0.03 eV per atom and volumes by 1% on average. Its competing phases and elements may have used any of our builds. Put on one zero, their energies agreed within 0.13 meV per atom in nine of ten, but about one magnetic run in fifty ended in another state."}, "notes": ["A learned potential took the relaxation's first steps, and DFT finished it. No distortion of lower symmetry was looked for, except any that an order of spins or orbitals brings, so the crystal may be unstable against one.", "The hull is built from a list of measured and predicted phases of these elements, in the same method. Most of those were relaxed by a learned potential and then loosely by DFT, which in a few left the potential's cell as it was.", "The energies of the metals with a U, and of O₂, F₂ and Cl₂, each have a shift that is fitted to measured formation enthalpies.", "The states at the Fermi level are averaged over about 0.1 eV.", "A label such as Ba1 counts that element's sites, in the structure's order.", "The formation energy is relative to bcc Ba, Mn's fitted energy, W's fitted energy and O₂'s fitted energy.", "Our list of phases has no other structure of this formula, so none was compared.", "The formation energy isn't corrected for spin–orbit coupling.", "r²SCAN+U can choose the wrong magnetic order, or give one to a crystal that really has none."], "caution": "Some of these results are doubtful; see the notes after them.", "values": {"formation_energy_eV_per_atom": -2.697, "energy_above_hull_meV_per_atom": 10, "band_gap_eV": 0.0, "states_at_fermi_level_per_eV_per_atom": 0.02, "unenhanced_sommerfeld_coefficient_mJ_per_K2_per_mol_of_atoms": 0.06, "density_g_per_cm3": 7.14, "volume_Å3_per_atom": 13.18, "magnetic_order": "ferromagnetic", "kind_of_order_is_decided_in_this_method": true, "net_moment_μB_per_formula_unit": 8.0, "band_gap_with_spin_orbit_eV": 0.0, "states_at_fermi_level_with_spin_orbit_per_eV_per_atom": 0.02, "dimensions_of_bonding": 3, "is_polar": false, "nearest_neighbours_Å": {"W–O": 1.93, "Mn–O": 1.97, "Ba–O": 2.81}, "neighbours": {"Ba1": "12 O (6 at 2.85 and 6 at 2.87 Å) [BaO₁₂ cuboctahedron]", "Ba2": "12 O (3 at 2.81, 6 at 2.86 and 3 at 2.91 Å) [BaO₁₂ cuboctahedron]", "Mn": "6 O (3 at 1.97 and 3 at 2.16 Å) [MnO₆ octahedron]", "W": "6 O at 1.93 Å [WO₆ octahedron]", "O1": "2 Mn at 1.97 Å (180° apart) and 4 Ba (2 at 2.81 and 2 at 2.85 Å)", "O2": "1 W at 1.93 Å, 1 Mn at 2.16 Å (W–O–Mn 178°) and 4 Ba (2 at 2.86, 1 at 2.87 and 1 at 2.91 Å)"}, "shortest_distances_of_other_pairs_Å": {"Ba–Mn": 3.36, "Ba–W": 3.51, "Mn–Mn": 3.95}, "lowest_mixture_of_other_formulas": [{"formula": "Ba2MnWO6", "space_group": "Fm-3m", "share_of_atoms": 0.667, "formation_energy_eV_per_atom": -2.792}, {"formula": "BaMnO3", "space_group": "P6_3mc", "share_of_atoms": 0.333, "formation_energy_eV_per_atom": -2.539, "structure_is_from": "the Materials Project"}], "energy_above_that_mixture_meV_per_atom": 10}, "structure": {"cell": {"a": 5.703, "c": 7.02}, "sites": [["Ba", "1a", 0, 0, 0], ["Ba", "2d", "1/3", "2/3", 0.324], ["Mn", "2d", "1/3", "2/3", 0.8448], ["W", "1b", 0, 0, 0.5], ["O", "3e", 0.5, 0, 0], ["O", "6i", 0.1597, 0.8403, 0.6581]], "relaxed_in": "r²SCAN+U (U = 1.7 eV on Mn and 3 eV on W)", "before_relaxation": {"source": "a calculated one from the Alexandria database", "space_group": "P-3m1", "cell": {"a": 5.791, "c": 7.131}, "sites": [["Ba", "1a", 0, 0, 0], ["Ba", "2d", "1/3", "2/3", 0.3234], ["Mn", "2d", "1/3", "2/3", 0.8446], ["W", "1b", 0, 0, 0.5], ["O", "3e", 0.5, 0, 0], ["O", "6i", 0.1601, 0.8399, 0.6584]]}}, "notes_on_the_results": {"notes": ["The values with spin–orbit coupling rest on a further run, with no atom moved and the spins started along c. All the others leave it out. The coupling's change in the states at the Fermi level is only rough, above all near a band's edge, since its tetrahedra aren't corrected for the bands' curvature. The states vary steeply with energy near the Fermi level, so their average can be far from the density at that level itself.", "Through its 12 O, Ba1 shares faces with 6 Ba, 6 Mn and 2 W, and corners with 12 Ba. Through its 12 O, Ba2 shares faces with 6 Ba, 5 Mn and 3 W, and corners with 12 Ba. Through its 6 O, Mn shares faces with 8 Ba, and corners with 3 Mn (Mn–O–Mn 180°) and 3 W. Through its 6 O, W shares faces with 8 Ba, and corners with 6 Mn.", "The Mn ions lie on a symmetry axis and, by a rough count from the net moment, may have their d level partly filled, and only one Jahn–Teller distortion that alternates from ion to ion was tried, on Mn. So r²SCAN+U could have missed a gap that needs such a distortion, or an order of the orbitals or charges.", "Occupations of the d shells' natural orbitals, out of 1 for each spin, with U = 1.7 eV on Mn and 3 eV on W: Mn, majority 1.00 × 3, 0.78 × 2 and minority 0.16 × 2, 0.07 × 3; W, majority 0.40 × 2, 0.36 × 3 and minority 0.39 × 2, 0.35 × 3.", "The electrons with a U may settle in several states, and this is the lowest that a search found in this cell.", "It has no gap, as the valence and conduction bands overlap, by at least 0.37 eV.", "With spin–orbit coupling it has no gap, as the valence and conduction bands, of both spins together, overlap by at least 0.34 eV. Without it there is none, as they overlap by at least 0.37 eV. The two overlaps come from different k-points, so a change in them needn't all be the coupling's.", "The crystal comes out as a metal with its U, which suits insulators: a U favours moments, and an order of charges or orbitals that would open a gap can be missed.", "In r²SCAN+U, opposed spins were also started from a structure in which octahedra of Mn had been given a Jahn–Teller distortion. Of those four starts, the lowest that still had large spins opposed to each other relaxes to a state that is antiferromagnetic, with a gap of about 0.3 eV on its k-mesh, and lies 7.2 meV per Mn above the ground state.", "r²SCAN+U can leave a compound of trivalent Mn without a gap, and in another magnetic order, where the real one is an insulating antiferromagnet."]}, "run_times": {"relaxation_and_ground_state": ["The learned potential PET-OMat, first guess at the structure, which DFT may not use (15 atoms): 8 s on 4 vCPUs (Intel Xeon).", "r²SCAN+U single point, 13 runs (15 atoms, spin-polarised): from 10 s (36 k-points, light settings) to 52 s (4×4×4 k-mesh) on 4 vCPUs (AMD EPYC), summing to 5.7 min.", "r²SCAN+U single point, 18 runs (spin-polarised): from 14 s to 2.9 min (both of those: 30 atoms, 72 k-points, light settings) on 16 vCPUs, summing to 14 min.", "r²SCAN+U search for the lowest filling of the orbitals, 2 runs (15 atoms, 18 k-points, spin-polarised, light settings): 10 to 31 s each on 4 vCPUs (AMD EPYC).", "r²SCAN+U relaxation, 5 runs (spin-polarised): from 13 s (15 atoms, 100 k-points, 6 steps) to 3.7 min (30 atoms, 42 k-points, 11 steps) on 16 vCPUs, summing to 7.8 min.", "r²SCAN+U single point (15 atoms, 144 k-points, spin-polarised, light settings): 89 s on 4 vCPUs (AMD EPYC).", "r²SCAN+U single point with band energies, 4 runs (15 atoms, 525 k-points, spin-polarised): from 15 s (bands at 6 k-points) to 38 s (bands at 396 k-points) on 16 vCPUs (AMD EPYC), summing to 97 s.", "r²SCAN+U single point with density of states (15 atoms, 100 k-points, 800-point k-mesh for the density of states, spin-polarised): 21 s on 16 vCPUs (AMD EPYC).", "r²SCAN+U+SOC single point with density of states (15 atoms, 100 k-points, 800-point k-mesh for the density of states): 1.9 min on 16 vCPUs (AMD EPYC).", "r²SCAN+U+SOC single point with band energies (15 atoms, 100 k-points, bands at 14 k-points): 62 s on 16 vCPUs (AMD EPYC).", "Together these used 7.5 vCPU-hours."]}}